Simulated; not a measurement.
{"material": "amorphous SiO₂/largely crystalline HfO₂ with an oxide layer of 50% Ce and 50% In", "family": "dipole layers between amorphous silica and largely crystalline hafnia", "design": {"dopant": "Ce", "codopant": "In", "share": 50}, "added_cations_1e14_per_cm2": {"Ce": 3.63, "In": 3.63}, "method": "Learned potentials made this structure. NEP89 quenched the two films, and PET-MAD relaxed them, and then, with every mass set to 25 u, melted the middle of the stack at 5000 K, held it at 3200 K for 4.5 ps, cooled it to 1400 K in 9 ps and then to 100 K, and relaxed it. r²SCAN at 500 eV (PAW, Γ point, dipole correction) then relaxed it for up to 12 steps, towards 0.12 eV/Å. Atoms tagged 0 stayed where the potentials put them, and those tagged 2 moved as one body. The undoped stacks' and crystalline oxides' values were calculated beforehand in the DFT code, with the same PAW files. A threshold shift is the vacuum step of a blank, which is the same stack with a layer of HfO₂, less this stack's.", "check_against_measurements": "This method missed its check: for six elements, differences between mean shifts were 0.32 V off, where 0.25 was allowed and predicting no change gives 0.44. That supports a large change's direction, and not its size. The other quantities are unchecked. No measured shift was compared for Ce. No measured shift was compared for In.", "limits": "There is no silicon channel, gate metal or fixed charge, and the layer was put at the interface by hand. The potentials have no explicit long-range electrostatics. PET-MAD's energies favour large dipoles more than r²SCAN's do, so it probably exaggerates differences between layers. The slab's free faces can set its gap. The melt's height is fixed by an assumed volume for each oxide, which the added thickness mostly repeats.", "note": "This is one small glass. Its step scatters from glass to glass by 0.6 to 1.2 V, depending on the layer, so only the mean of many is a prediction. A state's shares are as the DFT code divides it among the atoms, and another division would give other shares.", "zero_of_the_shifts": "The blank only adds HfO₂ to HfO₂, which should shift nothing, yet its vacuum step lies 0.26 ± 0.05 V from that of the stack with no layer, for an unknown cause. So the zero of these shifts is unsure by about that much, and those from the blank were mostly more negative than the measured ones.", "threshold_shift_of_all_cells_V": {"mean": -0.339, "standard_error": 0.061, "cells": 121, "mean_from_the_stack_with_no_layer": -0.083}, "r2SCAN": {"vacuum_step_hafnia_less_silica_eV": -1.618, "slab_gap_eV": 1.524, "highest_filled_state_shares": {"O": 0.95, "Si": 0.03, "Hf": 0.01, "In": 0.01, "Ce": 0.01}, "lowest_empty_state_shares": {"O": 0.03, "Si": 0.0, "Hf": 0.0, "In": 0.0, "Ce": 0.97}, "threshold_shift_V": 0.19, "largest_force_left_eV_per_angstrom": 0.285, "dopants": {"Ce": {"effective_coordination_number": 4.32, "oxygen_bond_angstrom": 2.176, "share_of_its_oxygens_on_Si": 0.31, "share_of_its_oxygens_on_Hf": 0.56}, "In": {"effective_coordination_number": 4.68, "oxygen_bond_angstrom": 2.103, "share_of_its_oxygens_on_Si": 0.63, "share_of_its_oxygens_on_Hf": 0.47}}, "Si_O_Si_bridges": 36, "oxygens_on_one_Si": 25, "O_O_bonds": 0}, "structure_from_the_learned_potentials": {"cell_angstrom": [10.5, 10.5, 29.0], "elements": "O Si Si Si O O O Si O O O Si Si O Si O Si Si Si O Si O O Si O O O Si Si O O O O O Si O O Si O O Si O O O O Si O O Si O O O O Si O Si O O O Si Si O O Si O O O O O O O O O O O O O O O Hf O O O Hf O O O Hf O O Hf O Hf O O O O Hf O O O Hf O O Hf O O Hf Hf Hf O O O Hf O Hf O O O O O Hf Hf Hf Hf O O O Hf Hf O O Hf O O O Hf Hf Hf O Hf O O O O O O In O O In O O Ce O Ce O O O Ce Ce O O In In O", "tags": "0011110000011011100100011010011000111010011111001101010011111000110111101221211111121212122121112112222112212112212122121212211112221222112122211111111111111111111111", "positions_angstrom": [[3.377, 3.662, 5.701], [4.443, 4.417, 6.685], [7.117, 6.476, 8.891], [1.714, 5.379, 19.042], [4.555, 9.731, 10.78], [9.667, 8.515, 11.544], [4.053, 10.207, 8.149], [3.452, 9.07, 7.146], [10.32, 10.194, 5.514], [0.429, 7.787, 6.798], [9.6, 4.135, 7.012], [1.321, 3.432, 16.864], [4.71, 0.178, 9.535], [0.727, 4.237, 5.057], [0.773, 10.058, 14.97], [2.88, 3.204, 16.656], [0.661, 7.892, 11.148], [1.226, 7.245, 8.146], [0.24, 4.218, 8.131], [3.97, 7.74, 13.861], [5.361, 7.169, 6.629], [0.87, 9.965, 7.969], [9.397, 2.346, 5.024], [5.094, 0.646, 14.599], [0.837, 1.351, 9.808], [4.699, 8.564, 6.242], [7.553, 2.366, 10.402], [9.644, 3.925, 5.425], [10.428, 0.563, 8.644], [4.549, 10.214, 15.911], [8.996, 0.28, 9.329], [4.219, 6.012, 6.562], [7.773, 5.666, 7.656], [6.551, 6.678, 5.637], [0.993, 2.834, 10.441], [4.0, 6.005, 11.866], [10.391, 3.718, 9.612], [0.819, 9.331, 6.469], [3.588, 1.089, 18.328], [2.749, 7.837, 7.984], [1.814, 3.294, 5.904], [7.611, 10.021, 11.208], [8.524, 3.529, 19.071], [4.035, 0.662, 13.412], [7.977, 7.662, 9.611], [4.309, 6.198, 13.437], [6.019, 4.172, 6.292], [0.948, 5.666, 8.242], [7.604, 0.746, 10.054], [6.294, 0.463, 9.176], [9.992, 1.498, 7.391], [1.723, 8.973, 11.556], [1.41, 1.772, 5.493], [4.008, 3.201, 9.634], [2.364, 9.515, 6.018], [7.235, 5.285, 6.147], [0.773, 6.428, 11.838], [2.504, 3.593, 10.275], [0.589, 7.772, 9.522], [8.132, 8.441, 11.025], [6.802, 3.824, 10.79], [4.112, 3.984, 8.209], [5.928, 7.349, 8.157], [10.37, 1.303, 5.81], [6.933, 5.213, 9.903], [0.827, 3.21, 12.019], [1.483, 3.366, 7.502], [6.416, 10.27, 14.158], [3.948, 1.621, 9.629], [0.082, 0.672, 14.006], [5.764, 5.763, 14.098], [8.346, 4.826, 5.03], [8.577, 5.579, 16.778], [3.398, 5.276, 22.159], [10.397, 0.025, 22.156], [8.78, 1.353, 20.336], [6.897, 7.803, 21.969], [8.503, 0.638, 15.795], [6.814, 6.128, 18.557], [3.277, 7.948, 19.727], [4.996, 6.553, 20.285], [10.31, 10.133, 18.746], [3.086, 9.09, 17.84], [10.398, 3.802, 23.545], [1.656, 1.506, 20.227], [8.646, 2.508, 23.916], [2.868, 4.241, 19.422], [1.648, 1.139, 22.438], [8.362, 1.655, 13.086], [5.147, 7.761, 23.924], [3.398, 3.8, 23.541], [3.274, 5.019, 14.061], [5.149, 1.138, 22.439], [3.048, 6.392, 18.391], [1.598, 6.585, 20.262], [0.258, 4.598, 19.647], [3.396, 2.549, 21.955], [4.803, 5.253, 18.645], [10.152, 7.212, 18.247], [1.651, 4.948, 23.975], [3.398, 0.022, 22.153], [8.648, 6.394, 22.456], [1.647, 2.508, 23.909], [6.95, 8.523, 17.589], [8.982, 5.45, 18.729], [8.648, 10.205, 23.972], [10.398, 5.278, 22.163], [6.824, 7.836, 19.753], [10.397, 9.058, 23.551], [10.291, 2.6, 19.812], [1.707, 9.189, 19.96], [5.148, 2.507, 23.911], [10.39, 2.553, 21.958], [3.235, 8.368, 15.779], [5.148, 4.947, 23.974], [10.254, 8.35, 19.881], [10.389, 7.805, 21.97], [8.645, 7.762, 23.931], [4.838, 7.451, 16.454], [6.896, 2.551, 21.956], [7.854, 7.256, 14.937], [8.647, 1.141, 22.441], [1.712, 0.15, 18.356], [5.15, 6.39, 22.452], [6.899, 3.8, 23.544], [5.313, 3.529, 19.395], [5.1, 8.984, 19.524], [8.634, 6.621, 20.349], [7.625, 6.004, 13.29], [3.398, 9.056, 23.548], [6.9, 5.276, 22.161], [1.649, 10.203, 23.97], [6.642, 6.69, 16.449], [5.147, 10.203, 23.97], [1.645, 7.762, 23.923], [8.65, 4.949, 23.976], [5.032, 10.235, 17.895], [3.607, 2.391, 19.873], [6.898, 9.056, 23.55], [1.099, 4.975, 17.478], [1.648, 6.391, 22.453], [6.899, 0.023, 22.156], [3.395, 7.801, 21.967], [8.351, 9.094, 19.79], [5.469, 2.13, 15.097], [9.365, 5.22, 13.951], [5.192, 3.575, 10.665], [4.37, 3.777, 15.387], [0.751, 2.324, 17.977], [1.17, 0.047, 16.46], [3.415, 9.463, 12.48], [7.361, 7.577, 12.144], [6.678, 0.829, 18.115], [9.747, 2.899, 13.806], [5.15, 1.212, 20.407], [8.418, 10.145, 13.817], [7.38, 4.267, 12.224], [2.137, 9.448, 14.379], [10.066, 8.916, 15.14], [8.515, 10.138, 17.524], [10.238, 6.571, 15.711], [0.426, 3.452, 15.517], [5.461, 4.921, 16.765], [6.946, 2.231, 19.73], [2.182, 5.016, 12.071], [1.678, 7.117, 15.786]]}, "structure_after_r2SCAN": {"cell_angstrom": [10.5, 10.5, 29.0], "elements": "O Si Si Si O O O Si O O O Si Si O Si O Si Si Si O Si O O Si O O O Si Si O O O O O Si O O Si O O Si O O O O Si O O Si O O O O Si O Si O O O Si Si O O Si O O O O O O O O O O O O O O O Hf O O O Hf O O O Hf O O Hf O Hf O O O O Hf O O O Hf O O Hf O O Hf Hf Hf O O O Hf O Hf O O O O O Hf Hf Hf Hf O O O Hf Hf O O Hf O O O Hf Hf Hf O Hf O O O O O O In O O In O O Ce O Ce O O O Ce Ce O O In In O", "tags": "0011110000011011100100011010011000111010011111001101010011111000110111101221211111121212122121112112222112212112212122121212211112221222112122211111111111111111111111", "positions_angstrom": [[3.377, 3.662, 5.701], [4.443, 4.417, 6.685], [7.106, 6.474, 8.891], [0.839, 5.273, 18.902], [4.508, 9.856, 10.862], [9.656, 8.566, 11.478], [4.053, 10.207, 8.149], [3.452, 9.07, 7.146], [10.32, 10.194, 5.514], [0.429, 7.787, 6.798], [9.6, 4.135, 7.012], [0.471, 3.274, 16.73], [4.653, 0.222, 9.552], [0.727, 4.237, 5.057], [0.281, 9.982, 14.711], [2.019, 3.046, 16.444], [0.578, 7.844, 11.051], [1.226, 7.245, 8.146], [0.24, 4.218, 8.131], [3.59, 7.745, 13.924], [5.361, 7.169, 6.629], [0.87, 9.965, 7.969], [9.397, 2.346, 5.024], [4.528, 0.583, 14.748], [0.819, 1.328, 9.822], [4.699, 8.564, 6.242], [7.551, 2.422, 10.482], [9.644, 3.925, 5.425], [10.428, 0.563, 8.644], [3.9, 10.18, 16.04], [8.961, 0.344, 9.317], [4.219, 6.012, 6.562], [7.773, 5.666, 7.656], [6.551, 6.678, 5.637], [0.938, 2.815, 10.439], [3.864, 5.979, 11.942], [10.349, 3.691, 9.588], [0.819, 9.331, 6.469], [2.651, 1.091, 18.233], [2.749, 7.837, 7.984], [1.814, 3.294, 5.904], [7.585, 10.081, 11.205], [7.688, 3.392, 18.952], [3.515, 0.723, 13.518], [7.919, 7.659, 9.663], [3.974, 6.211, 13.53], [6.019, 4.172, 6.292], [0.948, 5.666, 8.242], [7.576, 0.805, 10.058], [6.237, 0.562, 9.214], [9.992, 1.498, 7.391], [1.782, 8.81, 11.323], [1.41, 1.772, 5.493], [3.94, 3.214, 9.624], [2.364, 9.515, 6.018], [7.235, 5.285, 6.147], [0.59, 6.364, 11.706], [2.436, 3.602, 10.276], [0.445, 7.772, 9.434], [8.12, 8.503, 11.028], [6.712, 3.857, 10.818], [4.112, 3.984, 8.209], [5.928, 7.349, 8.157], [10.37, 1.303, 5.81], [6.892, 5.223, 9.914], [0.679, 3.17, 12.002], [1.483, 3.366, 7.502], [5.755, 10.115, 14.254], [3.85, 1.64, 9.598], [-0.437, 0.67, 13.872], [5.422, 5.842, 14.246], [8.346, 4.826, 5.03], [7.752, 5.495, 16.653], [2.525, 5.111, 22.056], [9.524, -0.14, 22.052], [7.926, 1.195, 20.152], [6.023, 7.638, 21.865], [7.976, 0.226, 15.896], [5.99, 5.985, 18.469], [2.465, 7.823, 19.67], [4.158, 6.426, 20.178], [9.549, 9.794, 18.504], [2.371, 9.019, 17.875], [9.524, 3.637, 23.441], [0.768, 1.37, 20.138], [7.773, 2.343, 23.813], [1.983, 4.122, 19.265], [0.774, 0.974, 22.335], [7.714, 1.667, 13.325], [4.273, 7.596, 23.821], [2.525, 3.636, 23.438], [2.899, 5.021, 14.054], [4.276, 0.973, 22.335], [2.17, 6.295, 18.315], [0.718, 6.442, 20.175], [-0.593, 4.46, 19.512], [2.523, 2.385, 21.852], [3.951, 5.182, 18.5], [9.406, 6.968, 18.182], [0.778, 4.784, 23.872], [2.524, -0.142, 22.049], [7.774, 6.229, 22.352], [0.773, 2.343, 23.806], [6.2, 8.42, 17.655], [8.098, 5.301, 18.586], [7.774, 10.04, 23.869], [9.525, 5.113, 22.06], [6.01, 7.684, 19.67], [9.523, 8.893, 23.448], [9.464, 2.485, 19.714], [0.886, 9.052, 19.915], [4.274, 2.342, 23.807], [9.517, 2.388, 21.854], [2.619, 8.386, 15.755], [4.275, 4.782, 23.871], [9.487, 8.137, 19.799], [9.515, 7.64, 21.866], [7.771, 7.597, 23.827], [4.081, 7.306, 16.546], [6.023, 2.386, 21.853], [7.317, 7.41, 15.001], [7.774, 0.976, 22.338], [0.889, -0.007, 18.22], [4.276, 6.225, 22.349], [6.026, 3.635, 23.44], [4.414, 3.489, 19.39], [4.298, 8.879, 19.59], [7.786, 6.442, 20.247], [7.276, 6.134, 13.344], [2.524, 8.892, 23.444], [6.026, 5.112, 22.057], [0.775, 10.038, 23.866], [5.923, 6.608, 16.349], [4.273, 10.038, 23.867], [0.771, 7.597, 23.819], [7.776, 4.784, 23.873], [4.15, 10.274, 18.106], [2.703, 2.331, 19.795], [6.024, 8.891, 23.447], [0.273, 4.827, 17.33], [0.774, 6.226, 22.349], [6.025, -0.142, 22.052], [2.522, 7.636, 21.864], [7.589, 8.93, 19.831], [4.941, 2.039, 15.291], [8.99, 5.449, 13.974], [5.118, 3.577, 10.668], [3.664, 3.573, 15.38], [-0.099, 2.162, 17.857], [0.69, -0.191, 16.263], [3.224, 9.492, 12.474], [7.317, 7.755, 12.226], [5.776, 0.905, 18.057], [9.24, 2.843, 13.531], [4.256, 1.058, 20.242], [7.799, 9.999, 13.911], [7.195, 4.332, 12.286], [1.664, 9.372, 14.155], [9.626, 8.797, 14.734], [7.568, 10.189, 17.796], [9.598, 6.672, 15.742], [-0.466, 3.249, 15.424], [4.695, 4.784, 16.696], [6.072, 2.244, 19.675], [2.01, 5.0, 12.024], [1.078, 7.149, 15.816]]}, "run_times": ["melt and quench of 2 cells with the learned potential PET-MAD, 64 runs (166 atoms): 2,064 to 6,425 s each on 4 vCPUs (AMD EPYC, Intel Xeon).", "r²SCAN relaxation, 127 runs (166 atoms): 439 to 4,465 s each on 16 vCPUs (AMD EPYC, Intel Xeon).", "HSE06 single point, 4 runs (166 atoms): 802 to 1,595 s each on 16 vCPUs (AMD EPYC, Intel Xeon).", "r²SCAN relaxation, with no result as it passed its time limit: 21,604 s on 16 vCPUs (AMD EPYC)."]}